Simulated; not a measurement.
{"material": "TiAl₂ on AlP(110)", "family": "metallic compounds on III–V and II–VI semiconductors", "design": {"semiconductor": "AlP", "face": "(110)", "contact": "TiAl2"}, "name": "TiAl₂ on AlP(110)", "semiconductor": "AlP", "semiconductor_face": "(110)", "contact": "TiAl2", "contact_structure": "relaxed from COD 1528043", "contact_space_group": "Cmmm", "spin": "none, so any magnetic order is left out", "terminating_element": null, "segregated_element": null, "method": "Periodic cells of alternating semiconductor and contact, each with two interfaces and its own orientation of the contact, which takes the strain. The learned potential PET-MAD chose each cell's endings and arrangement. Our DFT code then relaxed all but the semiconductor's middle in r²SCAN (PAW, 480 eV). A barrier joins r²SCAN's Fermi level to the bulk's HSE06 band edges through the electrostatic potential in that middle, with spin–orbit coupling in the valence edge. It and the interface energy are means of the cell's two interfaces. The interface energy is against the bulk semiconductor and the strained contact, whose strain energy is the learned potential's, at the chemical potentials given, and against the pure element for any added atoms. A relaxation has settled once its forces are under 0.12 eV/Å and the next step promises under 0.03 eV, or once they are under 0.35 eV/Å and two steps have gained under 0.03 eV.", "check_against_measurements": {"summary": "This method failed its comparison with measurements on such contacts. Against 47 published barriers of cleanly laid contacts on III–V crystals, nearly all pure metals and two on an antimony-covered face, it was 0.30 eV off (root mean square), and 0.19 eV too low on average. The difference between two contacts on one crystal was 0.22 eV off, which is worse than the 0.17 eV of predicting none, though the difference between two semiconductors under one metal did beat that. These compounds, the ordered alloys and interface energies are unchecked. So these values are this method's, and aren't known to be a real contact's.", "properties": {}}, "notes": ["every interface is clean and at 0 K; the search lets the outer 3 to 4 Å of each crystal mix, which for a reactive metal can take up most or all of the contact, as that may be only 11 Å thick", "the search is short and can miss the lowest arrangement, and the barriers have no image lowering or band bending", "the k-mesh is shifted to leave out the zone's centre, so states at a band's very edge aren't sampled; a negative barrier means that the Fermi level lies in the band, and its size is rough", "VASP supplied the band edges' small steps from the k-mesh to the true extrema, and the spin–orbit shift"], "electron_barrier_eV": 0.53, "hole_barrier_eV": 1.72, "hse06_band_gap_eV": 2.26, "interface_energy_J_per_m2": 1.37, "values_are": "means over the cells", "cells_without_a_result": 0, "barrier_standard_error_eV": 0.08, "barrier_standard_error_is": "from the 0.14 eV by which such a contact's cells usually scatter", "chemical_potentials_against_the_elements_eV": {"Al": -0.36, "P": -1.14, "Ti": -0.71}, "cells": [{"contact_face": "(010)", "contact_strains_percent": [4.0, -2.2], "area_angstrom2": 63.5, "formula": "Al93P45Ti25", "electron_barrier_eV": 0.41, "hole_barrier_eV": 1.85, "interface_energy_J_per_m2": 1.34, "rough_electron_barriers_at_the_semiconductors_upper_and_lower_faces_from_the_field_in_its_middle_eV": [0.28, 0.54], "k_mesh": [6, 2, 1], "largest_force_eV_per_angstrom": 0.094, "relaxation_settled": true, "thickest_mixed_layer_angstrom": 0.4, "contact_atoms": 73, "contact_atoms_over_3.6_angstrom_from_the_semiconductors": 55, "structure_from_the_learned_potential": {"lattice_angstrom": [[0.0, 5.472, 0.0], [-11.608, 0.0, 0.0], [1.603, 2.642, 47.161]], "species": ["Al", "Al", "Al", "Al", "Al", "Al", "Al", "Al", "Ti", "Ti", "Al", "Ti", "Ti", "Al", "Al", "Al", "P", "P", "Al", "Al", "Al", "P", "Al", "P", "Al", "P", "Al", "P", "P", "P", "P", "Al", "Al", "Al", "Al", "Al", "Al", "P", "P", "P", "Al", "P", "Al", "P", "Al", "P", "Al", "P", "Al", "P", "Al", "P", "Al", "P", "Al", "P", "Al", "P", "Al", "P", "Al", "P", "Al", "P", "Al", "P", "Al", "P", "Al", "P", "Al", "P", "Al", "P", "Al", "P", "Al", "P", "Al", "P", "Al", "P", "P", "P", "P", "Al", "Al", "Al", "Al", "Al", "Al", "P", "P", "P", "P", "P", "Al", "P", "Al", "Al", "P", "Ti", "Al", "Al", "Al", "P", "P", "Al", "Al", "Ti", "Al", "Al", "Ti", "Ti", "Ti", "Al", "Al", "Al", "Al", "Al", "Al", "Al", "Al", "Ti", "Ti", "Ti", "Ti", "Al", "Al", "Al", "Al", "Al", "Al", "Al", "Al", "Ti", "Ti", "Ti", "Ti", "Al", "Al", "Al", "Al", "Al", "Al", "Al", "Al", "Ti", "Ti", "Ti", "Ti", "Al", "Al", "Al", "Al", "Al", "Al", "Al", "Al", "Ti", "Ti", "Ti", "Ti"], "cartesian_positions_angstrom": [[-8.527, 4.928, -17.623], [-11.424, 4.916, -17.607], [-5.598, 2.274, -17.594], [-2.738, 2.297, -17.56], [-2.719, 5.021, -17.562], [-5.592, 5.016, -17.549], [-8.517, 2.201, -17.546], [-11.418, 2.227, -17.545], [-7.087, 3.631, -15.757], [-9.972, 0.707, -15.75], [-1.192, 0.883, -15.64], [-1.314, 3.628, -15.638], [-4.123, 1.011, -15.626], [-7.023, 0.848, -15.542], [-4.242, 3.743, -15.458], [-9.962, 3.403, -15.384], [-5.769, 2.276, -14.085], [-2.323, 2.002, -13.845], [-8.323, 4.934, -13.669], [-2.772, 5.065, -13.654], [-11.549, 4.97, -13.615], [-9.906, 1.307, -13.428], [-5.752, 2.854, -11.776], [-3.787, 4.23, -11.636], [-1.98, 2.718, -11.556], [-7.772, 4.069, -11.559], [-9.686, 2.664, -11.504], [-0.002, 4.01, -11.481], [-5.786, 1.424, -9.814], [-1.925, 1.344, -9.656], [-9.669, 1.322, -9.598], [-7.713, 5.494, -9.666], [-3.873, 5.508, -9.662], [0.002, 5.451, -9.606], [-5.798, 2.729, -7.792], [-1.939, 2.743, -7.727], [-9.656, 2.747, -7.702], [-3.876, 4.107, -7.756], [-7.714, 4.112, -7.744], [0.003, 4.09, -7.694], [-0.0, 0.012, -5.781], [-1.942, 1.364, -5.808], [-7.722, 0.001, -5.797], [-9.661, 1.362, -5.794], [-3.877, -0.005, -5.803], [-5.798, 1.376, -5.837], [-9.673, 2.736, -3.869], [0.0, 4.104, -3.869], [-5.804, 2.736, -3.869], [-7.738, 4.104, -3.869], [-1.935, 2.736, -3.869], [-3.869, 4.104, -3.869], [-7.738, 0.0, -1.935], [-9.673, 1.368, -1.935], [-3.869, 0.0, -1.935], [-5.804, 1.368, -1.935], [0.0, 0.0, -1.935], [-1.935, 1.368, -1.935], [-5.804, 2.736, 0.0], [-7.738, 4.104, 0.0], [-1.935, 2.736, 0.0], [-3.869, 4.104, 0.0], [-9.673, 2.736, 0.0], [-11.608, 4.104, 0.0], [-3.869, 0.0, 1.935], [-5.804, 1.368, 1.935], [0.0, 0.0, 1.935], [-1.935, 1.368, 1.935], [-7.738, 0.0, 1.935], [-9.673, 1.368, 1.935], [-1.935, 2.736, 3.869], [-3.869, 4.104, 3.869], [-9.673, 2.736, 3.869], [-11.608, 4.104, 3.869], [-5.804, 2.736, 3.869], [-7.738, 4.104, 3.869], [-0.008, -0.004, 5.795], [-1.938, 1.363, 5.819], [-7.739, -0.0, 5.791], [-9.677, 1.357, 5.814], [-3.871, -0.003, 5.791], [-5.804, 1.362, 5.806], [-7.744, 4.092, 7.729], [-3.874, 4.098, 7.732], [-0.008, 4.085, 7.736], [-9.677, 2.736, 7.725], [-5.807, 2.726, 7.729], [-1.946, 2.726, 7.748], [-0.011, 5.466, 9.636], [-7.748, 5.451, 9.647], [-3.874, 5.46, 9.659], [-5.827, 1.333, 9.663], [-9.687, 1.353, 9.68], [-1.926, 1.347, 9.705], [-3.857, 3.98, 11.506], [-7.821, 4.104, 11.606], [-5.829, 2.676, 11.599], [-11.583, 4.22, 11.646], [-9.716, 2.651, 11.637], [-1.857, 2.695, 11.645], [-5.528, 1.274, 13.469], [-9.78, 4.861, 13.526], [-3.922, 4.918, 13.648], [-1.09, 4.972, 13.712], [-7.015, 4.877, 13.72], [-1.486, 2.019, 13.924], [-9.626, 2.063, 13.944], [-5.462, 3.35, 15.413], [-11.257, 3.541, 15.492], [-11.261, 0.817, 15.585], [-8.337, 0.801, 15.59], [-2.642, 0.815, 15.667], [-2.574, 3.569, 15.7], [-8.396, 3.577, 15.709], [-5.442, 0.668, 15.814], [-6.928, 2.152, 17.569], [-1.092, 4.901, 17.571], [-1.089, 2.17, 17.579], [-9.841, 2.163, 17.586], [-4.02, 2.156, 17.593], [-9.834, 4.902, 17.604], [-6.928, 4.857, 17.63], [-4.017, 4.852, 17.658], [-5.48, 0.787, 19.458], [-2.549, 3.515, 19.469], [-11.276, 0.785, 19.465], [-8.374, 3.505, 19.474], [-5.471, 3.516, 19.68], [-2.561, 0.782, 19.656], [-11.268, 3.523, 19.659], [-8.376, 0.779, 19.659], [-4.017, 4.89, 21.512], [-1.114, 2.153, 21.518], [-9.822, 4.887, 21.519], [-6.922, 2.146, 21.518], [-6.924, 4.884, 21.714], [-4.018, 2.151, 21.711], [-1.115, 4.888, 21.711], [-9.821, 2.151, 21.713], [-5.468, 3.519, 23.591], [-2.565, 0.787, 23.591], [-11.271, 3.52, 23.593], [-8.372, 0.781, 23.595], [-8.371, 3.515, 23.596], [-5.468, 0.781, 23.592], [-2.566, 3.521, 23.591], [-11.272, 0.783, 23.593], [-6.916, 4.88, 25.472], [-4.016, 2.151, 25.47], [-1.11, 4.889, 25.473], [-9.822, 2.144, 25.477], [-6.918, 2.146, 25.669], [-4.014, 4.89, 25.664], [-1.113, 2.156, 25.665], [-9.821, 4.878, 25.669], [-5.462, 3.515, 27.515], [-2.564, 0.797, 27.515], [-11.272, 3.518, 27.538], [-8.366, 0.768, 27.508], [-8.369, 3.509, 27.73], [-5.46, 0.776, 27.712], [-2.558, 3.536, 27.717], [-11.28, 0.775, 27.714]]}, "structure_relaxed_in_r2scan": {"lattice_angstrom": [[0.0, 5.472, 0.0], [-11.608, 0.0, 0.0], [1.607, 2.655, 47.124]], "species": ["Al", "Al", "Al", "Al", "Al", "Al", "Al", "Al", "Ti", "Ti", "Al", "Ti", "Ti", "Al", "Al", "Al", "P", "P", "Al", "Al", "Al", "P", "Al", "P", "Al", "P", "Al", "P", "P", "P", "P", "Al", "Al", "Al", "Al", "Al", "Al", "P", "P", "P", "Al", "P", "Al", "P", "Al", "P", "Al", "P", "Al", "P", "Al", "P", "Al", "P", "Al", "P", "Al", "P", "Al", "P", "Al", "P", "Al", "P", "Al", "P", "Al", "P", "Al", "P", "Al", "P", "Al", "P", "Al", "P", "Al", "P", "Al", "P", "Al", "P", "P", "P", "P", "Al", "Al", "Al", "Al", "Al", "Al", "P", "P", "P", "P", "P", "Al", "P", "Al", "Al", "P", "Ti", "Al", "Al", "Al", "P", "P", "Al", "Al", "Ti", "Al", "Al", "Ti", "Ti", "Ti", "Al", "Al", "Al", "Al", "Al", "Al", "Al", "Al", "Ti", "Ti", "Ti", "Ti", "Al", "Al", "Al", "Al", "Al", "Al", "Al", "Al", "Ti", "Ti", "Ti", "Ti", "Al", "Al", "Al", "Al", "Al", "Al", "Al", "Al", "Ti", "Ti", "Ti", "Ti", "Al", "Al", "Al", "Al", "Al", "Al", "Al", "Al", "Ti", "Ti", "Ti", "Ti"], "cartesian_positions_angstrom": [[-8.54, 4.913, -17.614], [-11.419, 4.896, -17.61], [-5.602, 2.252, -17.589], [-2.735, 2.276, -17.578], [-2.729, 4.994, -17.576], [-5.59, 5.001, -17.547], [-8.527, 2.181, -17.52], [-11.416, 2.213, -17.524], [-7.125, 3.633, -15.752], [-9.976, 0.635, -15.737], [-1.213, 0.868, -15.671], [-1.328, 3.619, -15.63], [-4.084, 0.986, -15.644], [-6.985, 0.839, -15.586], [-4.252, 3.726, -15.476], [-9.988, 3.368, -15.347], [-5.769, 2.258, -14.096], [-2.29, 1.982, -13.836], [-8.313, 5.007, -13.676], [-2.789, 5.045, -13.656], [-11.597, 5.05, -13.599], [-9.922, 1.355, -13.422], [-5.75, 2.855, -11.789], [-3.789, 4.221, -11.625], [-1.968, 2.728, -11.571], [-7.777, 4.082, -11.58], [-9.672, 2.665, -11.499], [0.019, 4.013, -11.491], [-5.788, 1.432, -9.81], [-1.914, 1.355, -9.659], [-9.662, 1.322, -9.592], [-7.707, 5.493, -9.685], [-3.865, 5.52, -9.68], [0.007, 5.451, -9.628], [-5.796, 2.73, -7.802], [-1.938, 2.746, -7.74], [-9.655, 2.748, -7.712], [-3.876, 4.117, -7.761], [-7.713, 4.113, -7.75], [0.003, 4.093, -7.7], [-0.001, 0.012, -5.794], [-1.943, 1.369, -5.804], [-7.72, -0.001, -5.81], [-9.66, 1.364, -5.79], [-3.877, -0.004, -5.814], [-5.798, 1.382, -5.83], [-9.673, 2.736, -3.869], [0.0, 4.104, -3.869], [-5.804, 2.736, -3.869], [-7.738, 4.104, -3.869], [-1.935, 2.736, -3.869], [-3.869, 4.104, -3.869], [-7.738, 0.0, -1.935], [-9.673, 1.368, -1.935], [-3.869, 0.0, -1.935], [-5.804, 1.368, -1.935], [0.0, 0.0, -1.935], [-1.935, 1.368, -1.935], [-5.804, 2.736, 0.0], [-7.738, 4.104, 0.0], [-1.935, 2.736, 0.0], [-3.869, 4.104, 0.0], [-9.673, 2.736, 0.0], [-11.608, 4.104, 0.0], [-3.869, 0.0, 1.935], [-5.804, 1.368, 1.935], [0.0, 0.0, 1.935], [-1.935, 1.368, 1.935], [-7.738, 0.0, 1.935], [-9.673, 1.368, 1.935], [-1.935, 2.736, 3.869], [-3.869, 4.104, 3.869], [-9.673, 2.736, 3.869], [-11.608, 4.104, 3.869], [-5.804, 2.736, 3.869], [-7.738, 4.104, 3.869], [-0.005, -0.004, 5.807], [-1.935, 1.371, 5.817], [-7.742, -0.001, 5.803], [-9.679, 1.367, 5.813], [-3.868, -0.003, 5.803], [-5.805, 1.366, 5.802], [-7.746, 4.097, 7.736], [-3.871, 4.104, 7.738], [-0.004, 4.1, 7.748], [-9.677, 2.739, 7.748], [-5.806, 2.731, 7.738], [-1.942, 2.732, 7.764], [-0.009, 5.48, 9.67], [-7.747, 5.454, 9.674], [-3.87, 5.457, 9.685], [-5.822, 1.332, 9.65], [-9.68, 1.366, 9.698], [-1.931, 1.357, 9.711], [-3.87, 3.975, 11.516], [-7.782, 4.096, 11.621], [-5.828, 2.665, 11.59], [-11.589, 4.217, 11.66], [-9.697, 2.647, 11.673], [-1.864, 2.704, 11.662], [-5.499, 1.304, 13.45], [-9.726, 4.805, 13.528], [-3.881, 4.986, 13.638], [-1.084, 4.964, 13.733], [-7.009, 4.934, 13.739], [-1.497, 1.955, 13.902], [-9.625, 2.028, 13.97], [-5.462, 3.312, 15.386], [-11.245, 3.558, 15.539], [-11.266, 0.838, 15.63], [-8.362, 0.809, 15.633], [-2.612, 0.815, 15.715], [-2.559, 3.573, 15.687], [-8.42, 3.589, 15.705], [-5.446, 0.616, 15.81], [-6.925, 2.148, 17.542], [-1.096, 4.908, 17.6], [-1.09, 2.174, 17.587], [-9.842, 2.166, 17.62], [-4.02, 2.155, 17.572], [-9.839, 4.91, 17.623], [-6.914, 4.847, 17.638], [-4.023, 4.836, 17.648], [-5.478, 0.793, 19.455], [-2.558, 3.521, 19.486], [-11.277, 0.793, 19.486], [-8.373, 3.509, 19.477], [-5.471, 3.519, 19.665], [-2.566, 0.792, 19.645], [-11.271, 3.528, 19.66], [-8.375, 0.785, 19.654], [-4.021, 4.898, 21.521], [-1.12, 2.156, 21.527], [-9.823, 4.893, 21.534], [-6.925, 2.151, 21.521], [-6.924, 4.884, 21.693], [-4.021, 2.16, 21.688], [-1.124, 4.894, 21.694], [-9.819, 2.156, 21.7], [-5.473, 3.522, 23.585], [-2.571, 0.789, 23.58], [-11.274, 3.523, 23.577], [-8.374, 0.783, 23.587], [-8.372, 3.519, 23.588], [-5.467, 0.785, 23.584], [-2.572, 3.526, 23.58], [-11.277, 0.786, 23.58], [-6.927, 4.886, 25.479], [-4.014, 2.159, 25.465], [-1.11, 4.893, 25.464], [-9.831, 2.149, 25.466], [-6.92, 2.152, 25.644], [-4.019, 4.896, 25.636], [-1.117, 2.158, 25.629], [-9.827, 4.884, 25.638], [-5.465, 3.519, 27.509], [-2.564, 0.798, 27.492], [-11.269, 3.524, 27.516], [-8.372, 0.772, 27.498], [-8.367, 3.513, 27.702], [-5.457, 0.775, 27.685], [-2.564, 3.533, 27.677], [-11.279, 0.779, 27.675]]}}, {"contact_face": "(021)", "contact_strains_percent": [4.5, -4.6], "area_angstrom2": 84.7, "formula": "Al89P51Ti23", "electron_barrier_eV": 0.64, "hole_barrier_eV": 1.62, "interface_energy_J_per_m2": 1.36, "k_mesh": [4, 2, 1], "largest_force_eV_per_angstrom": 0.076, "relaxation_settled": true, "thickest_mixed_layer_angstrom": 1.0, "contact_atoms": 65, "contact_atoms_over_3.6_angstrom_from_the_semiconductors": 35, "structure_from_the_learned_potential": {"lattice_angstrom": [[-7.738, 0.0, 0.0], [-3.869, -10.944, 0.0], [-3.049, -3.362, 35.924]], "species": ["Al", "Al", "Al", "Al", "Al", "Al", "Al", "Al", "Al", "Ti", "Ti", "P", "Al", "Al", "Al", "Ti", "Ti", "Ti", "P", "P", "Al", "P", "P", "P", "Al", "P", "Al", "P", "Al", "Al", "Al", "Al", "Al", "P", "Al", "P", "P", "P", "Al", "P", "Al", "P", "Al", "P", "Al", "P", "Al", "P", "Al", "P", "Al", "P", "Al", "P", "Al", "P", "Al", "P", "Al", "P", "Al", "P", "Al", "P", "Al", "P", "Al", "P", "Al", "P", "Al", "P", "Al", "P", "Al", "P", "Al", "P", "Al", "P", "Al", "P", "Al", "P", "Al", "P", "Al", "P", "Al", "P", "Al", "P", "Al", "P", "P", "P", "P", "P", "Al", "Al", "Al", "Al", "Al", "Al", "P", "Al", "P", "P", "Al", "P", "P", "P", "Al", "Al", "P", "Ti", "Al", "Al", "Al", "Ti", "Ti", "Al", "Al", "Al", "Ti", "Ti", "Ti", "Al", "Al", "Al", "Al", "Al", "Al", "Al", "Al", "Al", "Ti", "Ti", "Ti", "Al", "Al", "Al", "Ti", "Ti", "Ti", "Al", "Al", "Al", "Al", "Al", "Al", "Al", "Al", "Al", "Ti", "Ti", "Ti", "Al", "Al", "Al", "Ti", "Ti", "Ti"], "cartesian_positions_angstrom": [[-5.158, -5.44, -14.811], [-6.306, -1.914, -14.755], [-3.766, -9.138, -14.727], [-8.736, -8.443, -14.224], [-2.13, -4.676, -14.221], [-3.549, -1.29, -14.124], [-0.876, -0.434, -13.765], [-5.976, -7.719, -13.726], [-7.307, -4.069, -13.663], [-3.198, -6.895, -13.321], [-5.744, 0.203, -13.176], [-4.058, -4.397, -12.883], [-7.104, -9.854, -12.451], [-8.282, -6.36, -12.417], [-1.757, -2.593, -12.138], [-5.642, -2.636, -12.036], [-4.499, -9.284, -11.943], [-5.716, -5.716, -11.863], [-7.571, -0.992, -11.632], [-3.814, -1.159, -11.598], [-9.538, -8.526, -11.543], [-3.919, -7.167, -11.031], [-1.892, -3.94, -9.952], [-5.784, -4.04, -9.884], [-7.776, -5.426, -9.859], [-5.805, -9.571, -9.752], [-3.769, -5.356, -9.569], [-9.628, -9.584, -9.454], [-3.818, -0.005, -9.508], [-7.734, 0.029, -9.495], [-1.914, -2.785, -7.827], [-5.805, -8.15, -7.829], [-5.8, -2.81, -7.787], [-7.736, -6.75, -7.838], [-9.66, -8.109, -7.64], [-7.723, -1.435, -7.693], [-3.868, -6.768, -7.673], [-3.861, -1.46, -7.691], [-7.732, -5.475, -5.82], [-9.663, -9.578, -5.785], [-3.868, -5.441, -5.75], [-5.81, -9.547, -5.867], [-3.857, -0.008, -5.795], [-5.808, -4.106, -5.81], [-0.008, 0.011, -5.789], [-1.922, -4.104, -5.838], [-5.804, -2.736, -3.869], [-7.738, -6.84, -3.869], [-1.935, -2.736, -3.869], [-3.869, -6.84, -3.869], [-5.804, -8.208, -3.869], [-3.869, -1.368, -3.869], [-9.673, -8.208, -3.869], [-7.738, -1.368, -3.869], [-3.869, 0.0, -1.935], [-5.804, -4.104, -1.935], [0.0, 0.0, -1.935], [-1.935, -4.104, -1.935], [-3.869, -5.472, -1.935], [-5.804, -9.576, -1.935], [-7.738, -5.472, -1.935], [-9.673, -9.576, -1.935], [-5.804, -8.208, 0.0], [-3.869, -1.368, 0.0], [-9.673, -8.208, 0.0], [-7.738, -1.368, 0.0], [-1.935, -2.736, 0.0], [-3.869, -6.84, 0.0], [-5.804, -2.736, 0.0], [-7.738, -6.84, 0.0], [-3.869, -5.472, 1.935], [-5.804, -9.576, 1.935], [-7.738, -5.472, 1.935], [-9.673, -9.576, 1.935], [0.0, 0.0, 1.935], [-1.935, -4.104, 1.935], [-3.869, 0.0, 1.935], [-5.804, -4.104, 1.935], [-1.935, -2.736, 3.869], [-3.869, -6.84, 3.869], [-5.804, -2.736, 3.869], [-7.738, -6.84, 3.869], [-9.673, -8.208, 3.869], [-7.738, -1.368, 3.869], [-5.804, -8.208, 3.869], [-3.869, -1.368, 3.869], [-0.027, 0.03, 5.762], [-1.933, -4.13, 5.802], [-3.878, 0.015, 5.804], [-5.789, -4.117, 5.774], [-7.724, -5.476, 5.783], [-9.687, -9.57, 5.827], [-3.862, -5.514, 5.832], [-5.819, -9.552, 5.852], [-7.708, -6.883, 7.698], [-7.801, -1.314, 7.688], [-3.843, -6.91, 7.812], [-3.881, -1.345, 7.752], [-5.85, -2.646, 7.617], [-1.98, -2.719, 7.695], [-9.603, -8.244, 7.8], [-5.798, -8.254, 7.858], [-11.534, -10.716, 9.477], [-7.889, -5.464, 9.539], [-5.939, -4.128, 9.415], [-4.006, -5.427, 9.641], [-2.033, -4.063, 9.652], [-9.504, -9.587, 9.758], [-3.781, -0.166, 9.824], [-5.803, -9.46, 9.983], [-7.422, -1.118, 11.343], [-8.09, -6.836, 11.477], [-6.02, -2.96, 11.425], [-1.182, -2.982, 11.675], [-4.714, -6.234, 11.819], [-1.74, -0.063, 11.926], [-8.905, -9.131, 12.074], [-3.721, -1.763, 12.161], [-2.313, -5.439, 12.359], [-6.195, -8.202, 12.534], [-7.146, -5.031, 12.814], [-3.465, -7.801, 13.275], [-6.184, -0.433, 13.291], [-4.616, -4.135, 13.306], [-7.443, -10.557, 13.945], [-8.606, -7.073, 14.015], [-2.159, -3.41, 14.083], [-4.681, -9.922, 14.375], [-7.158, -2.719, 14.436], [-5.799, -6.387, 14.626], [-4.382, -1.958, 14.955], [-9.626, -9.289, 14.989], [-3.044, -5.677, 15.045], [-1.622, -1.22, 15.491], [-6.79, -8.557, 15.562], [-8.008, -4.937, 15.552], [-6.597, -0.595, 16.022], [-3.997, -7.871, 16.088], [-5.258, -4.224, 16.038], [-4.008, 0.12, 16.672], [-9.129, -7.181, 16.707], [-2.686, -3.514, 16.705], [-5.254, -10.119, 17.271], [-6.517, -6.481, 17.32], [-7.818, -2.83, 17.284], [-10.212, -9.448, 17.826], [-3.763, -5.763, 17.833], [-5.053, -2.135, 17.827], [-2.269, -1.416, 18.348], [-7.444, -8.713, 18.354], [-8.709, -5.076, 18.377], [-7.236, -0.723, 18.877], [-4.654, -8.005, 18.861], [-5.956, -4.351, 18.876], [-4.466, -0.022, 19.412], [-9.669, -7.312, 19.388], [-3.175, -3.657, 19.439], [-5.723, -10.236, 19.991], [-7.013, -6.621, 20.062], [-8.298, -2.985, 20.04], [-10.862, -9.574, 20.675], [-4.412, -5.877, 20.596], [-5.731, -2.283, 20.68]]}, "structure_relaxed_in_r2scan": {"lattice_angstrom": [[-7.738, 0.0, 0.0], [-3.869, -10.944, 0.0], [-3.05, -3.355, 35.941]], "species": ["Al", "Al", "Al", "Al", "Al", "Al", "Al", "Al", "Al", "Ti", "Ti", "P", "Al", "Al", "Al", "Ti", "Ti", "Ti", "P", "P", "Al", "P", "P", "P", "Al", "P", "Al", "P", "Al", "Al", "Al", "Al", "Al", "P", "Al", "P", "P", "P", "Al", "P", "Al", "P", "Al", "P", "Al", "P", "Al", "P", "Al", "P", "Al", "P", "Al", "P", "Al", "P", "Al", "P", "Al", "P", "Al", "P", "Al", "P", "Al", "P", "Al", "P", "Al", "P", "Al", "P", "Al", "P", "Al", "P", "Al", "P", "Al", "P", "Al", "P", "Al", "P", "Al", "P", "Al", "P", "Al", "P", "Al", "P", "Al", "P", "P", "P", "P", "P", "Al", "Al", "Al", "Al", "Al", "Al", "P", "Al", "P", "P", "Al", "P", "P", "P", "Al", "Al", "P", "Ti", "Al", "Al", "Al", "Ti", "Ti", "Al", "Al", "Al", "Ti", "Ti", "Ti", "Al", "Al", "Al", "Al", "Al", "Al", "Al", "Al", "Al", "Ti", "Ti", "Ti", "Al", "Al", "Al", "Ti", "Ti", "Ti", "Al", "Al", "Al", "Al", "Al", "Al", "Al", "Al", "Al", "Ti", "Ti", "Ti", "Al", "Al", "Al", "Ti", "Ti", "Ti"], "cartesian_positions_angstrom": [[-5.142, -5.423, -14.803], [-6.319, -1.937, -14.776], [-3.772, -9.135, -14.744], [-8.757, -8.449, -14.252], [-2.146, -4.684, -14.236], [-3.576, -1.276, -14.155], [-0.89, -0.428, -13.797], [-5.992, -7.72, -13.75], [-7.335, -4.068, -13.65], [-3.228, -6.911, -13.319], [-5.764, 0.19, -13.22], [-4.043, -4.402, -12.844], [-7.121, -9.865, -12.541], [-8.254, -6.403, -12.448], [-1.742, -2.573, -12.141], [-5.639, -2.66, -12.036], [-4.53, -9.297, -11.975], [-5.714, -5.736, -11.843], [-7.57, -0.958, -11.669], [-3.812, -1.145, -11.598], [-9.588, -8.532, -11.539], [-3.935, -7.188, -10.993], [-1.894, -3.922, -9.941], [-5.802, -4.039, -9.861], [-7.791, -5.426, -9.872], [-5.789, -9.588, -9.718], [-3.773, -5.335, -9.578], [-9.592, -9.604, -9.452], [-3.801, -0.027, -9.498], [-7.718, 0.038, -9.503], [-1.906, -2.783, -7.821], [-5.793, -8.151, -7.832], [-5.803, -2.813, -7.782], [-7.724, -6.749, -7.844], [-9.644, -8.115, -7.663], [-7.714, -1.431, -7.696], [-3.854, -6.762, -7.682], [-3.86, -1.467, -7.674], [-7.732, -5.48, -5.83], [-9.662, -9.568, -5.787], [-3.862, -5.442, -5.758], [-5.805, -9.538, -5.857], [-3.856, 0.0, -5.802], [-5.808, -4.11, -5.802], [-0.004, 0.013, -5.801], [-1.916, -4.102, -5.828], [-5.804, -2.736, -3.869], [-7.738, -6.84, -3.869], [-1.935, -2.736, -3.869], [-3.869, -6.84, -3.869], [-5.804, -8.208, -3.869], [-3.869, -1.368, -3.869], [-9.673, -8.208, -3.869], [-7.738, -1.368, -3.869], [-3.869, 0.0, -1.935], [-5.804, -4.104, -1.935], [0.0, 0.0, -1.935], [-1.935, -4.104, -1.935], [-3.869, -5.472, -1.935], [-5.804, -9.576, -1.935], [-7.738, -5.472, -1.935], [-9.673, -9.576, -1.935], [-5.804, -8.208, 0.0], [-3.869, -1.368, 0.0], [-9.673, -8.208, 0.0], [-7.738, -1.368, 0.0], [-1.935, -2.736, 0.0], [-3.869, -6.84, 0.0], [-5.804, -2.736, 0.0], [-7.738, -6.84, 0.0], [-3.869, -5.472, 1.935], [-5.804, -9.576, 1.935], [-7.738, -5.472, 1.935], [-9.673, -9.576, 1.935], [0.0, 0.0, 1.935], [-1.935, -4.104, 1.935], [-3.869, 0.0, 1.935], [-5.804, -4.104, 1.935], [-1.935, -2.736, 3.869], [-3.869, -6.84, 3.869], [-5.804, -2.736, 3.869], [-7.738, -6.84, 3.869], [-9.673, -8.208, 3.869], [-7.738, -1.368, 3.869], [-5.804, -8.208, 3.869], [-3.869, -1.368, 3.869], [-0.016, 0.034, 5.765], [-1.927, -4.124, 5.8], [-3.867, 0.013, 5.815], [-5.782, -4.11, 5.774], [-7.716, -5.475, 5.795], [-9.675, -9.568, 5.821], [-3.858, -5.513, 5.845], [-5.81, -9.548, 5.849], [-7.697, -6.884, 7.702], [-7.78, -1.303, 7.686], [-3.83, -6.913, 7.813], [-3.859, -1.334, 7.764], [-5.826, -2.645, 7.629], [-1.961, -2.711, 7.694], [-9.59, -8.249, 7.805], [-5.789, -8.265, 7.874], [-11.513, -10.724, 9.493], [-7.865, -5.473, 9.56], [-5.912, -4.139, 9.405], [-3.976, -5.422, 9.64], [-1.998, -4.059, 9.632], [-9.484, -9.594, 9.758], [-3.755, -0.166, 9.858], [-5.766, -9.462, 10.004], [-7.414, -1.178, 11.316], [-8.048, -6.858, 11.489], [-5.97, -2.978, 11.416], [-1.21, -2.982, 11.663], [-4.646, -6.215, 11.83], [-1.72, -0.102, 11.977], [-8.944, -9.101, 12.079], [-3.741, -1.779, 12.186], [-2.327, -5.443, 12.441], [-6.168, -8.234, 12.51], [-7.177, -5.021, 12.85], [-3.464, -7.81, 13.285], [-6.241, -0.422, 13.289], [-4.625, -4.138, 13.322], [-7.466, -10.548, 13.902], [-8.606, -7.071, 14.033], [-2.164, -3.374, 14.084], [-4.68, -9.915, 14.384], [-7.167, -2.719, 14.46], [-5.771, -6.404, 14.617], [-4.416, -1.948, 14.959], [-9.629, -9.28, 15.014], [-3.056, -5.669, 15.064], [-1.644, -1.204, 15.486], [-6.809, -8.559, 15.561], [-8.035, -4.928, 15.569], [-6.644, -0.566, 16.037], [-4.01, -7.874, 16.101], [-5.286, -4.226, 16.026], [-4.024, 0.128, 16.67], [-9.136, -7.175, 16.71], [-2.712, -3.502, 16.708], [-5.267, -10.115, 17.286], [-6.515, -6.477, 17.319], [-7.842, -2.818, 17.274], [-10.224, -9.442, 17.831], [-3.777, -5.762, 17.831], [-5.077, -2.126, 17.816], [-2.298, -1.408, 18.355], [-7.445, -8.714, 18.36], [-8.726, -5.068, 18.364], [-7.263, -0.714, 18.876], [-4.67, -7.998, 18.869], [-5.977, -4.342, 18.864], [-4.489, -0.002, 19.428], [-9.668, -7.316, 19.38], [-3.19, -3.658, 19.443], [-5.734, -10.233, 20.015], [-7.026, -6.603, 20.055], [-8.312, -2.986, 20.027], [-10.843, -9.575, 20.664], [-4.438, -5.863, 20.587], [-5.74, -2.285, 20.666]]}}, {"contact_face": "(010)", "contact_strains_percent": [-3.0, -6.8], "area_angstrom2": 84.7, "formula": "Al112P52Ti37", "electron_barrier_eV": 0.56, "hole_barrier_eV": 1.7, "interface_energy_J_per_m2": 1.39, "rough_electron_barriers_at_the_semiconductors_upper_and_lower_faces_from_the_field_in_its_middle_eV": [0.43, 0.69], "k_mesh": [4, 2, 1], "largest_force_eV_per_angstrom": 0.056, "relaxation_settled": true, "thickest_mixed_layer_angstrom": 0.2, "contact_atoms": 97, "contact_atoms_over_3.6_angstrom_from_the_semiconductors": 72, "structure_from_the_learned_potential": {"lattice_angstrom": [[7.738, 0.0, 0.0], [0.0, 10.944, 0.0], [3.843, -0.014, 42.463]], "species": ["Ti", "Ti", "Ti", "Ti", "Ti", "Ti", "Al", "Al", "Al", "Al", "Al", "Al", "Al", "Al", "Al", "Al", "Al", "Al", "Ti", "Ti", "Ti", "Ti", "Ti", "Ti", "P", "P", "Al", "Al", "Al", "Al", "P", "P", "P", "P", "Al", "Al", "P", "P", "Al", "Al", "Al", "Al", "Al", "Al", "P", "P", "P", "P", "Al", "P", "Al", "P", "Al", "P", "Al", "P", "Al", "P", "Al", "P", "Al", "P", "Al", "P", "Al", "P", "Al", "P", "Al", "P", "Al", "P", "Al", "P", "Al", "P", "Al", "P", "Al", "P", "Al", "P", "Al", "P", "Al", "P", "Al", "P", "Al", "P", "Al", "P", "Al", "P", "Al", "P", "Al", "P", "Al", "P", "Al", "P", "Al", "P", "P", "P", "P", "P", "Al", "Al", "Al", "Al", "Al", "Al", "P", "P", "Al", "Al", "P", "P", "P", "P", "Ti", "Al", "Al", "Al", "Al", "P", "P", "Ti", "Ti", "Ti", "Ti", "Ti", "Ti", "Al", "Al", "Al", "Al", "Al", "Al", "Al", "Al", "Al", "Al", "Al", "Al", "Ti", "Ti", "Ti", "Ti", "Ti", "Ti", "Al", "Al", "Al", "Al", "Al", "Al", "Al", "Al", "Al", "Al", "Al", "Al", "Ti", "Ti", "Ti", "Ti", "Ti", "Ti", "Al", "Al", "Al", "Al", "Al", "Al", "Al", "Al", "Al", "Al", "Al", "Al", "Ti", "Ti", "Ti", "Ti", "Ti", "Ti", "Al", "Al", "Al", "Al", "Al", "Al", "Al", "Al", "Al", "Al", "Al", "Al"], "cartesian_positions_angstrom": [[0.02, 4.145, -16.129], [3.89, 4.145, -16.129], [0.02, 7.782, -16.128], [3.89, 7.782, -16.128], [3.89, 0.519, -16.051], [0.021, 0.519, -16.051], [1.954, 5.957, -15.992], [5.823, 5.957, -15.992], [5.824, 2.314, -15.918], [1.955, 2.314, -15.918], [5.824, 9.638, -15.898], [1.954, 9.638, -15.898], [1.954, 7.716, -14.095], [5.823, 7.716, -14.095], [5.825, 4.2, -14.092], [1.956, 4.2, -14.092], [5.824, 0.507, -13.866], [1.955, 0.507, -13.866], [0.02, 2.406, -13.826], [3.89, 2.406, -13.826], [3.89, 5.921, -13.792], [7.76, 5.921, -13.792], [3.888, 9.525, -13.764], [7.757, 9.525, -13.764], [3.881, 4.11, -11.883], [7.75, 4.11, -11.883], [1.948, 2.547, -11.706], [5.817, 2.547, -11.706], [5.816, 8.375, -11.571], [1.947, 8.375, -11.571], [3.881, 9.754, -11.407], [7.751, 9.754, -11.407], [5.812, 6.775, -9.792], [1.943, 6.774, -9.792], [7.746, 5.389, -9.8], [3.876, 5.389, -9.8], [1.945, 1.44, -9.606], [5.814, 1.44, -9.606], [0.01, 11.041, -9.501], [3.88, 11.041, -9.501], [5.81, 8.152, -7.789], [1.94, 8.152, -7.789], [1.941, 2.797, -7.692], [5.811, 2.797, -7.692], [3.876, 4.145, -7.768], [7.745, 4.145, -7.768], [0.007, 9.532, -7.706], [3.876, 9.532, -7.706], [0.003, -0.01, -5.788], [5.808, 6.841, -5.815], [0.004, 5.486, -5.802], [5.807, 1.366, -5.809], [3.872, -0.01, -5.788], [1.938, 6.841, -5.815], [3.873, 5.486, -5.802], [1.938, 1.366, -5.809], [1.935, 2.736, -3.869], [0.0, 9.576, -3.869], [1.935, 8.208, -3.869], [0.0, 4.104, -3.869], [5.804, 2.736, -3.869], [3.869, 9.576, -3.869], [5.804, 8.208, -3.869], [3.869, 4.104, -3.869], [3.869, 5.472, -1.935], [1.935, 1.368, -1.935], [3.869, 10.944, -1.935], [1.935, 6.84, -1.935], [0.0, 5.472, -1.935], [5.804, 1.368, -1.935], [0.0, 10.944, -1.935], [5.804, 6.84, -1.935], [5.804, 8.208, 0.0], [3.869, 4.104, 0.0], [5.804, 2.736, 0.0], [3.869, 9.576, 0.0], [1.935, 8.208, 0.0], [0.0, 4.104, 0.0], [1.935, 2.736, 0.0], [0.0, 9.576, 0.0], [0.0, 0.0, 1.935], [5.804, 6.84, 1.935], [0.0, 5.472, 1.935], [5.804, 1.368, 1.935], [3.869, 0.0, 1.935], [1.935, 6.84, 1.935], [3.869, 5.472, 1.935], [1.935, 1.368, 1.935], [1.935, 2.736, 3.869], [0.0, 9.576, 3.869], [1.935, 8.208, 3.869], [0.0, 4.104, 3.869], [5.804, 2.736, 3.869], [3.869, 9.576, 3.869], [5.804, 8.208, 3.869], [3.869, 4.104, 3.869], [3.866, 5.466, 5.776], [1.93, 1.359, 5.815], [3.866, 0.003, 5.805], [1.932, 6.839, 5.821], [-0.003, 5.466, 5.776], [5.8, 1.365, 5.825], [-0.006, 0.003, 5.804], [5.801, 6.832, 5.81], [0.001, 4.058, 7.685], [3.855, 4.058, 7.685], [7.721, 9.603, 7.782], [3.872, 9.603, 7.783], [1.927, 8.275, 7.692], [5.796, 8.246, 7.699], [5.797, 2.687, 7.788], [1.928, 2.67, 7.783], [7.685, 5.551, 9.473], [3.905, 5.551, 9.473], [1.925, 6.929, 9.66], [5.795, 6.923, 9.646], [7.699, 10.866, 9.802], [3.888, 10.866, 9.804], [1.924, 1.251, 9.736], [5.794, 1.354, 9.8], [3.82, 4.138, 11.338], [0.029, 4.142, 11.338], [1.929, 5.556, 11.697], [1.922, 2.637, 11.652], [5.794, 2.841, 11.694], [1.922, 8.317, 11.719], [5.79, 8.032, 11.76], [7.652, 9.666, 11.902], [3.93, 9.667, 11.906], [0.035, 4.101, 13.821], [3.809, 4.098, 13.822], [7.715, 0.456, 13.867], [3.794, 7.834, 13.831], [3.868, 0.458, 13.868], [0.051, 7.835, 13.833], [5.792, 5.979, 13.941], [5.79, 9.631, 14.161], [5.792, 2.275, 14.186], [1.923, 5.945, 14.208], [1.923, 9.665, 14.213], [1.92, 2.236, 14.212], [5.79, 7.77, 15.977], [5.791, 4.169, 15.978], [1.922, 7.802, 16.033], [1.921, 4.125, 16.046], [5.791, 0.47, 16.054], [1.921, 0.477, 16.089], [7.72, 5.978, 16.18], [3.863, 5.977, 16.18], [3.87, 2.297, 16.213], [7.716, 9.608, 16.208], [7.713, 2.296, 16.214], [3.868, 9.609, 16.209], [3.859, 7.782, 18.166], [7.727, 7.783, 18.167], [3.86, 0.484, 18.186], [7.726, 0.484, 18.186], [3.859, 4.142, 18.158], [7.727, 4.142, 18.158], [1.923, 5.964, 18.161], [5.792, 5.963, 18.154], [1.923, 9.603, 18.186], [5.792, 9.601, 18.179], [1.923, 2.314, 18.179], [5.792, 2.319, 18.173], [3.862, 5.96, 20.123], [7.728, 5.96, 20.123], [3.862, 9.605, 20.136], [7.728, 9.605, 20.136], [3.861, 2.317, 20.129], [7.729, 2.317, 20.129], [1.925, 7.783, 20.302], [5.794, 7.783, 20.301], [1.925, 0.489, 20.305], [5.794, 0.489, 20.305], [1.925, 4.139, 20.296], [5.794, 4.138, 20.298], [1.925, 5.961, 22.251], [5.794, 5.961, 22.251], [1.925, 9.613, 22.262], [5.794, 9.613, 22.262], [1.925, 2.306, 22.258], [5.794, 2.306, 22.258], [3.86, 7.793, 22.427], [7.73, 7.793, 22.427], [3.86, 0.486, 22.433], [7.73, 0.486, 22.433], [3.86, 4.128, 22.419], [7.73, 4.128, 22.419], [3.862, 9.619, 24.409], [7.731, 9.619, 24.41], [3.862, 2.301, 24.394], [7.731, 2.301, 24.394], [3.862, 5.956, 24.363], [7.731, 5.956, 24.363], [1.926, 7.793, 24.382], [5.795, 7.794, 24.382], [1.926, 0.488, 24.412], [5.795, 0.488, 24.412], [1.926, 4.124, 24.371], [5.795, 4.124, 24.371]]}, "structure_relaxed_in_r2scan": {"lattice_angstrom": [[7.738, 0.0, 0.0], [0.0, 10.944, 0.0], [3.841, -0.004, 42.454]], "species": ["Ti", "Ti", "Ti", "Ti", "Ti", "Ti", "Al", "Al", "Al", "Al", "Al", "Al", "Al", "Al", "Al", "Al", "Al", "Al", "Ti", "Ti", "Ti", "Ti", "Ti", "Ti", "P", "P", "Al", "Al", "Al", "Al", "P", "P", "P", "P", "Al", "Al", "P", "P", "Al", "Al", "Al", "Al", "Al", "Al", "P", "P", "P", "P", "Al", "P", "Al", "P", "Al", "P", "Al", "P", "Al", "P", "Al", "P", "Al", "P", "Al", "P", "Al", "P", "Al", "P", "Al", "P", "Al", "P", "Al", "P", "Al", "P", "Al", "P", "Al", "P", "Al", "P", "Al", "P", "Al", "P", "Al", "P", "Al", "P", "Al", "P", "Al", "P", "Al", "P", "Al", "P", "Al", "P", "Al", "P", "Al", "P", "P", "P", "P", "P", "Al", "Al", "Al", "Al", "Al", "Al", "P", "P", "Al", "Al", "P", "P", "P", "P", "Ti", "Al", "Al", "Al", "Al", "P", "P", "Ti", "Ti", "Ti", "Ti", "Ti", "Ti", "Al", "Al", "Al", "Al", "Al", "Al", "Al", "Al", "Al", "Al", "Al", "Al", "Ti", "Ti", "Ti", "Ti", "Ti", "Ti", "Al", "Al", "Al", "Al", "Al", "Al", "Al", "Al", "Al", "Al", "Al", "Al", "Ti", "Ti", "Ti", "Ti", "Ti", "Ti", "Al", "Al", "Al", "Al", "Al", "Al", "Al", "Al", "Al", "Al", "Al", "Al", "Ti", "Ti", "Ti", "Ti", "Ti", "Ti", "Al", "Al", "Al", "Al", "Al", "Al", "Al", "Al", "Al", "Al", "Al", "Al"], "cartesian_positions_angstrom": [[0.017, 4.142, -16.162], [3.888, 4.142, -16.162], [0.018, 7.776, -16.134], [3.887, 7.776, -16.134], [3.887, 0.505, -16.052], [0.019, 0.504, -16.052], [1.953, 5.95, -15.999], [5.822, 5.951, -15.999], [5.822, 2.305, -15.917], [1.953, 2.305, -15.916], [5.822, 9.639, -15.878], [1.953, 9.638, -15.877], [1.953, 7.7, -14.119], [5.822, 7.701, -14.119], [5.822, 4.21, -14.134], [1.953, 4.21, -14.132], [5.822, 0.515, -13.876], [1.953, 0.515, -13.875], [0.018, 2.428, -13.836], [3.887, 2.428, -13.836], [3.888, 5.909, -13.808], [7.756, 5.909, -13.808], [3.887, 9.524, -13.767], [7.757, 9.524, -13.767], [3.884, 4.089, -11.837], [7.754, 4.089, -11.837], [1.95, 2.594, -11.691], [5.82, 2.596, -11.691], [5.818, 8.375, -11.585], [1.949, 8.375, -11.585], [3.884, 9.721, -11.393], [7.752, 9.72, -11.393], [5.814, 6.79, -9.791], [1.945, 6.79, -9.791], [7.749, 5.408, -9.8], [3.88, 5.408, -9.8], [1.946, 1.426, -9.621], [5.815, 1.426, -9.622], [0.011, 11.035, -9.506], [3.88, 11.035, -9.506], [5.811, 8.154, -7.802], [1.942, 8.154, -7.802], [1.942, 2.792, -7.717], [5.811, 2.792, -7.717], [3.877, 4.148, -7.772], [7.746, 4.148, -7.772], [0.007, 9.532, -7.701], [3.876, 9.532, -7.701], [0.004, -0.006, -5.799], [5.808, 6.844, -5.814], [0.004, 5.483, -5.814], [5.808, 1.374, -5.808], [3.873, -0.007, -5.799], [1.938, 6.844, -5.814], [3.873, 5.483, -5.814], [1.938, 1.374, -5.808], [1.935, 2.736, -3.869], [0.0, 9.576, -3.869], [1.935, 8.208, -3.869], [0.0, 4.104, -3.869], [5.804, 2.736, -3.869], [3.869, 9.576, -3.869], [5.804, 8.208, -3.869], [3.869, 4.104, -3.869], [3.869, 5.472, -1.935], [1.935, 1.368, -1.935], [3.869, 10.944, -1.935], [1.935, 6.84, -1.935], [0.0, 5.472, -1.935], [5.804, 1.368, -1.935], [0.0, 10.944, -1.935], [5.804, 6.84, -1.935], [5.804, 8.208, 0.0], [3.869, 4.104, 0.0], [5.804, 2.736, 0.0], [3.869, 9.576, 0.0], [1.935, 8.208, 0.0], [0.0, 4.104, 0.0], [1.935, 2.736, 0.0], [0.0, 9.576, 0.0], [0.0, 0.0, 1.935], [5.804, 6.84, 1.935], [0.0, 5.472, 1.935], [5.804, 1.368, 1.935], [3.869, 0.0, 1.935], [1.935, 6.84, 1.935], [3.869, 5.472, 1.935], [1.935, 1.368, 1.935], [1.935, 2.736, 3.869], [0.0, 9.576, 3.869], [1.935, 8.208, 3.869], [0.0, 4.104, 3.869], [5.804, 2.736, 3.869], [3.869, 9.576, 3.869], [5.804, 8.208, 3.869], [3.869, 4.104, 3.869], [3.866, 5.467, 5.79], [1.932, 1.365, 5.815], [3.869, 0.004, 5.817], [1.932, 6.847, 5.818], [-0.002, 5.467, 5.79], [5.801, 1.374, 5.824], [-0.006, 0.004, 5.816], [5.801, 6.84, 5.806], [0.001, 4.064, 7.691], [3.858, 4.064, 7.692], [7.722, 9.605, 7.78], [3.876, 9.605, 7.781], [1.93, 8.277, 7.707], [5.799, 8.24, 7.716], [5.799, 2.69, 7.808], [1.929, 2.674, 7.8], [7.697, 5.544, 9.498], [3.896, 5.544, 9.498], [1.927, 6.924, 9.656], [5.796, 6.903, 9.653], [7.704, 10.864, 9.815], [3.89, 10.864, 9.815], [1.928, 1.254, 9.739], [5.797, 1.351, 9.802], [3.821, 4.092, 11.333], [0.031, 4.092, 11.332], [1.927, 5.541, 11.715], [1.926, 2.612, 11.67], [5.796, 2.8, 11.724], [1.925, 8.291, 11.757], [5.793, 8.026, 11.758], [7.66, 9.65, 11.887], [3.927, 9.651, 11.888], [0.023, 4.133, 13.813], [3.826, 4.133, 13.814], [7.718, 0.465, 13.85], [3.789, 7.863, 13.824], [3.869, 0.466, 13.851], [0.059, 7.864, 13.825], [5.794, 6.026, 13.969], [5.793, 9.661, 14.175], [5.794, 2.273, 14.213], [1.924, 5.982, 14.222], [1.924, 9.687, 14.232], [1.924, 2.24, 14.223], [5.793, 7.789, 15.974], [5.794, 4.176, 15.964], [1.924, 7.806, 16.037], [1.924, 4.144, 16.045], [5.794, 0.474, 16.053], [1.924, 0.482, 16.083], [7.71, 5.974, 16.183], [3.878, 5.974, 16.183], [3.872, 2.304, 16.216], [7.723, 9.619, 16.245], [7.715, 2.304, 16.216], [3.864, 9.619, 16.246], [3.86, 7.784, 18.166], [7.727, 7.784, 18.166], [3.864, 0.494, 18.186], [7.724, 0.494, 18.186], [3.861, 4.144, 18.151], [7.726, 4.144, 18.151], [1.924, 5.965, 18.163], [5.794, 5.963, 18.151], [1.925, 9.609, 18.194], [5.794, 9.605, 18.186], [1.924, 2.318, 18.178], [5.794, 2.324, 18.171], [3.863, 5.962, 20.116], [7.725, 5.962, 20.116], [3.861, 9.606, 20.126], [7.727, 9.606, 20.126], [3.862, 2.32, 20.124], [7.726, 2.32, 20.124], [1.925, 7.786, 20.299], [5.794, 7.786, 20.299], [1.925, 0.488, 20.307], [5.794, 0.489, 20.304], [1.925, 4.141, 20.293], [5.794, 4.141, 20.295], [1.925, 5.964, 22.241], [5.794, 5.964, 22.242], [1.925, 9.616, 22.255], [5.794, 9.615, 22.254], [1.925, 2.306, 22.251], [5.794, 2.307, 22.251], [3.859, 7.797, 22.427], [7.73, 7.797, 22.427], [3.862, 0.487, 22.432], [7.727, 0.487, 22.432], [3.859, 4.129, 22.411], [7.729, 4.129, 22.411], [3.859, 9.623, 24.406], [7.729, 9.623, 24.406], [3.86, 2.3, 24.383], [7.729, 2.3, 24.383], [3.86, 5.961, 24.351], [7.729, 5.961, 24.351], [1.925, 7.8, 24.371], [5.794, 7.799, 24.371], [1.925, 0.487, 24.403], [5.794, 0.488, 24.404], [1.925, 4.126, 24.346], [5.794, 4.126, 24.346]]}}], "notes_on_the_results": {"notes": ["the chemical potentials given are in the middle of the range that the two crystals allow; the search could add or remove atoms at those, as if from a reservoir, and the interface energy includes what that gained; had the two crystals been their only source, with pure elements left over, the same cells would give about 1.6 J/m², or less if those elements reacted in turn"]}, "run_times": ["structure search with the learned potential PET-MAD, 3 runs (163 to 201 atoms): 798 to 1,028 s each on 16 vCPUs (AMD EPYC).", "r²SCAN relaxation in our DFT code, 3 runs (163 to 201 atoms): 104 to 454 s each on 16 vCPUs (AMD EPYC, Intel Xeon).", "r²SCAN single point in our DFT code (163 atoms): 691 s on 16 vCPUs (Intel Xeon).", "r²SCAN single point in our DFT code, 2 runs (163 to 201 atoms): 62 to 114 s each on 16 vCPUs (AMD EPYC)."]}